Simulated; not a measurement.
{"formula": "WMo2", "space_group": "C2/m", "property": "electric field gradients and quadrupole couplings", "method": {"name": "r²SCAN", "program": "dft", "known_error": "In our tests on 74 crystals, 83 quadrupole couplings of various elements lay typically 10% from the measured ones, and within 25% four times in five, though small ones can be far off."}, "notes": ["The gradients are for atoms at rest. Vzz is the tensor's principal value of largest size. A coupling is the size of eQVzz/h, for the isotope's tabulated quadrupole moment Q (Stone, IAEA, INDC(NDS)-0833, 2021). A site's number counts its element's sites in the structure's order.", "Spin–orbit coupling is left out, which can move the gradients at and beside W. In our tests it moved some heavy elements' by next to nothing, and Bi's in Bi₂Se₃ by over half.", "We haven't compared a gradient at W with measurement, so the known error doesn't cover it."], "caution": "Some of these results are doubtful; see the notes after them.", "structure": {"cell": {"a": 9.983, "b": 3.156, "c": 6.314, "beta": 108.43}, "sites": [["W", "4i", 0.1663, 0, 0.0835], ["Mo", "4i", 0.167, 0, 0.5833], ["Mo", "4i", 0.4994, 0, 0.2501]], "relaxed_in": "r²SCAN", "starting_structure": "a calculated one from the Alexandria database"}, "values": {"sites": {"W": {"Vzz_1e21_V_per_m2": -1.86, "asymmetry": 0.02}, "Mo1": {"Vzz_1e21_V_per_m2": 0.87, "asymmetry": 0.62, "Vzz_axis": "at 39° to its shortest bond (to Mo)", "isotope": "95Mo", "quadrupole_coupling_size_MHz": 0.463, "highest_NQR_line_MHz": 0.13}, "Mo2": {"Vzz_1e21_V_per_m2": 0.43, "asymmetry": 0.1, "Vzz_axis": "at 53° to its shortest bond (to W)", "isotope": "95Mo", "quadrupole_coupling_size_MHz": 0.228, "highest_NQR_line_MHz": 0.068}}}, "ground_state": {"method": "r²SCAN", "program": "dft", "energy_above_hull_meV_per_atom": 9, "magnetic_order": "none"}, "notes_on_the_results": {"notes": ["At Mo1, a coarser mesh of k-points changes the gradient by 11%.", "At Mo2, a coarser mesh of k-points changes the gradient by 24%.", "By Löwdin's projections, Mo1's d orbitals hold 5.25 electrons, and dxy + dx²−y² − (dxz + dyz)/2 − dz² is +0.03, with z along the axis of Vzz; Mo2's d orbitals hold 5.27 electrons, and dxy + dx²−y² − (dxz + dyz)/2 − dz² is +0.01, with z along the axis of Vzz. These counts move charge from anions to cations, so they compare only between sites with like neighbours, and to about 0.03 electron. A positive imbalance makes Vzz more positive, but uneven p orbitals, which aren't counted, often outweigh it.", "At W, a coarser mesh of k-points may change the gradient by up to a quarter, or by 0.04 × 10²¹ V/m² where it is small."]}, "run_times": {"this_property": ["r²SCAN single point with electric field gradients, 2 runs (6 atoms): 18 s (1,920 k-points) and 19 s (3,888 k-points) on 16 vCPUs (Intel Xeon).", "r²SCAN single point (6 atoms, 972 k-points): 54 s on 4 vCPUs (Intel Xeon).", "Together these used 13 vCPU-minutes."]}}